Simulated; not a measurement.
{"reaction": "[Mn(C₆H₅N₃)(H₂O)₅]²⁺ ⇌ [Mn(C₆H₄N₃)(H₂O)₅]⁺ + H⁺", "what": "Loss of a proton from Mn(II) with 1 × benzotriazole, at a net charge of +2", "ligand": {"name": "benzotriazole", "as_a_neutral_molecule": "C₆H₅N₃", "SMILES_without_its_movable_protons,_and_with_its_donors_numbered": "c12ccccc1[n-:1][n:2][n:3]2"}, "about": "An equilibrium in water at 25 °C and infinite dilution, of the sort that decides what wet etches, cleans and polishes dissolve and keep in solution. A complex here has one central atom, and is given in its lowest form found, with whatever number of bound waters that has. Ions and ligands are crossed to fill series, so many of these species would really precipitate, polymerise or react further, or form too slowly to be seen, and none of that is considered.", "series": ["Loss of a proton from M(II) with 1 × benzotriazole, at a net charge of +2", "Loss of a proton from Mn(II) with 1 × L, at a net charge of +2", "Loss of a proton from Mn(II) with n × benzotriazole, at a net charge of +2", "Loss of a proton from Mn(II) with 1 × benzotriazole, at a net charge of q"], "method": {"solvent": "There are two models of the water, both inside a continuum. The fuller one gives each solute 12 explicit outer waters, beyond any that are bound to its centre. The other has no outer waters. The continuum has no hydrogen bonds, and hydrates small or highly charged ions too weakly, so without outer waters a reaction that neutralises charge is often too favourable by many powers of ten.", "structures": "The learned potential OrbMol-v2, with a cheap continuum and corrections from DFT, searched the number of bound waters, the donors, the protons' places, the shape and the conformation. The lowest forms were then relaxed in B3LYP-D4 by PySCF, in C-PCM water with SMD's radii, with def2-SVP on H to F, def2-TZVP on heavier atoms (less the main groups' f functions), and diffuse functions on N, chalcogens and halogens. They were ranked by their free energy in ωB97M-V, the main method, less 8 kJ/mol for each bound water, which is our estimate of its gain from outer waters. The lowest was given outer waters, as were any close second and any likely form with one or two more bound waters, which may last only among outer ones. The lowest of those was then taken, by that method and the potential's vibrations, or by DFT's own where those were in doubt. It's used in every method. The model with no outer waters uses the form from which that cluster was begun, which needn't be its own lowest. Except under its clusters, a species is described below as it is with no outer waters.", "outer_waters": "The learned potential searched about 250 arrangements of the outer waters on that form, and B3LYP-D4 relaxed the whole of the likeliest cluster in which the solute keeps its protons and ligands. Its vibrations are from one-sided differences of DFT's forces, less the potential's estimate of their anharmonic error. A solute X has the chemical potential of X(H₂O)₁₂, less that of (H₂O)₁₂ at a twelfth of the liquid's concentration. One minimum so stands for the liquid's many arrangements. Bound waters may come off as it relaxes, which leaves more than 12 outer ones, and those further ones are subtracted at water's own chemical potential. The solute's conformation isn't searched again among the waters, so it may keep an inner hydrogen bond that they would really open. A free ligand, or an ion with only water's ligands, usually has the mean of two or three independent searches. Any CCSD(T) value with outer waters is ωB97M-V's, plus what CCSD(T) changes in the reaction without them, in which each proton is for this counted as H₃O⁺ less H₂O. There is none if a species has another form among the waters.", "free_energies": "All methods share the terms for nuclear motion: a rigid rotor with B3LYP-D4's unscaled harmonic vibrations, from differences of its forces, with Grimme's free-rotor entropy for modes under about 100 cm⁻¹. Small imaginary wavenumbers, which waters' nearly free turns often give, count as real. The terms include the spin's multiplicity and the symmetry number, which for a complex and its clusters is that of its donors on the nearest ideal polyhedron, halved if it's chiral and its ligand isn't. A linear complex has the whole molecule's, if that is larger. Other forms, conformers and orbital degeneracy aren't counted. Solutes are at 1 mol/L, and water is the pure liquid.", "energies": "Final energies are single points by PySCF, in the def2-TZVPD basis with density fitting, in SMD's continuum of water at 25 °C, with SMD18's radii for Br and I and at least 2 Å for each metal. Elements past Kr have def2's scalar-relativistic core potentials, and there is no other relativity, no spin–orbit coupling and no counterpoise correction. The second continuum is C-PCM, with 1.2 times the van der Waals radii (1.32 Å for H, and at least 2.4 Å for metals) and no surface tensions. The values in a vacuum are on the same structures. There most ions with two or more negative charges don't bind their last electrons, which only the basis holds in. Open shells are unrestricted. Several fillings of the centre's open shell were tried where its levels lie close.", "water": "With outer waters, a water molecule's chemical potential is the step from (H₂O)₁₂ to (H₂O)₁₃, by the means of about 16 searches of each. Without them, it's that of one molecule in the continuum, at 55.34 mol/L.", "protons": "With outer waters, the proton's chemical potential is calculated, as the step from (H₂O)₁₂ to H⁺(H₂O)₁₂. Without them it isn't calculated: its hydration free energy is −1112.5 kJ/mol, which Tissandier and colleagues derived from measurements (as given by Kelly, Cramer and Truhlar, J. Phys. Chem. B 111, 408).", "properties": "Charges, spins and Wiberg's bond orders are of ωB97M-V's orbitals in SMD, in intrinsic atomic orbitals that are built on the free atoms' Hartree–Fock orbitals. The frontier levels are that calculation's too, where the lowest empty one is often a diffuse state, and the dipole is about the centre of mass.", "tests": "Of 464 species that were searched again with twice the starts, 13 came out over 14 kJ/mol lower with outer waters, which is 2.5 powers of ten in a constant, and 13 as much higher. The largest fall was 25 kJ/mol. Of 925 searches of outer waters on ions that had several, 1 ended over 25 kJ/mol above their middle one, or the lower of two. Such a stray is left out, but wouldn't be noticed in a complex with a ligand, which nearly always has only one. In 189 reactions with no outer waters, ωB97M-V/def2-QZVPPD was 2.9 kJ/mol from the main method on average (4.2% of their free energies' mean size). In 189 reactions with no outer waters, ωB97M-V by Psi4 was 0.9 kJ/mol from the main method on average (1.3% of their free energies' mean size).", "runs": "The runs below include those on rival forms, whose warnings needn't apply to the forms that are used."}, "doubts": ["Some of these results are doubtful; see the notes after them."], "results": [{"model": "with 12 outer waters", "equation": "[Mn(C₆H₅N₃)(H₂O)₅]²⁺ ⇌ [Mn(C₆H₄N₃)(H₂O)₅]⁺ + H⁺", "known_error": "Against 183 pKa values of complexes and oxoacids that were measured, or follow from measured constants, ωB97M-V's values with 12 outer waters were 1.6 powers of ten off on average (26% of their mean size), with a mean error of −0.3. The other methods' average misses were: PBE0-D3(BJ) 2.2, r²SCAN-D4 2.6, CCSD(T) 2.1 (on 81). Between like-charged cases that differ only in the ion or the ligand, the 1548 changes were off by 55% of their measured mean size, and 90% of the 1221 of a power of ten or more had the right sign. Within one oxidation state, the 563 changes were off by 80% of their measured mean size, and 85% of the 362 of a power of ten or more had the right sign. The check of ωB97M-V, whose marks were 2 powers of ten, 50% and 85%, was missed. For the 27 with this case's charges, the mean error was −0.4, with a standard deviation of 1.6. For the 6 with this ion, the mean error was −0.4, with a standard deviation of 2.2. Too few have this ligand to give an error for those.", "scatter": "Independent searches of one solute's outer waters scatter by about 6 kJ/mol, which here is a standard deviation of about 1.4 in the value.", "pKa": {"ωB97M-V": 7.1, "PBE0-D3(BJ)": 5.0, "r²SCAN-D4": 4.3}, "agreement": "The 3 methods agree in sign, and span 2.8, or 39% of ωB97M-V's value. They share the structures and the model of the water, whose errors aren't in that spread."}, {"model": "with no outer waters", "equation": "[Mn(C₆H₅N₃)(H₂O)₅]²⁺ ⇌ [Mn(C₆H₄N₃)(H₂O)₅]⁺ + H⁺", "known_error": "Against 184 pKa values of complexes and oxoacids that were measured, or follow from measured constants, ωB97M-V's values with no outer waters were 3.7 powers of ten off on average (61% of their mean size), with a mean error of −1.6. The other methods' average misses were: PBE0-D3(BJ) 3.7, r²SCAN-D4 3.6, LC-ωPBE-D3(BJ) 3.8, CCSD(T) 4.3 (on 98). Between like-charged cases that differ only in the ion or the ligand, the 1583 changes were off by 91% of their measured mean size, and 87% of the 1256 of a power of ten or more had the right sign. Within one oxidation state, the 564 changes were off by 118% of their measured mean size, and 85% of the 363 of a power of ten or more had the right sign. The check of ωB97M-V, whose marks were 2 powers of ten, 50% and 85%, was missed. For the 27 with this case's charges, the mean error was −3.1, with a standard deviation of 2.6. For the 6 with this ion, the mean error was −0.8, with a standard deviation of 2.0. Too few have this ligand to give an error for those.", "pKa": {"ωB97M-V": 4.6, "PBE0-D3(BJ)": 6.7, "r²SCAN-D4": 5.2, "LC-ωPBE-D3(BJ)": 8.1}, "agreement": "The 4 methods agree in sign, and span 3.5, or 76% of ωB97M-V's value. They share the structures and the model of the water, whose errors aren't in that spread.", "in_another_continuum": {"ωB97M-V in C-PCM": 2.7}}], "free_energy's_parts_kJ_per_mol": {"ωB97M-V energy in a vacuum": 707.6, "ωB97M-V SMD solvation": 477.7, "the protons' cited hydration": -1112.5, "B3LYP-D4 nuclear motion, with spin and symmetry": -46.8, "total with no outer waters": 26.0, "ωB97M-V change to the model with outer waters": 14.3, "total with 12 outer waters": 40.3}, "species": [{"species": "[Mn(C₆H₅N₃)(H₂O)₅]²⁺", "spin": "sextet", "spins_tried": ["sextet"], "ωB97M-V_⟨S²⟩": 8.752, "coordination_number": 6, "shape": "octahedral", "opposite_each_other": ["H₂O and H₂O", "H₂O and H₂O", "H₂O and ring N (like atom 1) of C₆H₅N₃"], "bonds_to_the_centre": [{"donor": "ring N (like atom 1) of C₆H₅N₃", "B3LYP-D4_lengths_Å": [2.215], "ωB97M-V_bond_orders": [0.19]}, {"donor": "H₂O", "B3LYP-D4_lengths_Å": [2.214, 2.221, 2.221, 2.23, 2.234], "ωB97M-V_bond_orders": [0.15, 0.15, 0.15, 0.15, 0.14]}], "ωB97M-V_charges_e": {"Mn": 1.46, "C₆H₅N₃": 0.12, "H₂O, on average": 0.08}, "ωB97M-V_spin_on_the_centre": 4.81, "the_ligands'_movable_protons_are_on": {"ring N (like atom 1)": 1}, "most_positive_proton": {"on": "O", "ωB97M-V_charge_e": 0.435, "B3LYP-D4_bond_length_Å": 0.971}, "ωB97M-V_levels_eV": {"highest filled": -9.277, "lowest empty": 0.2}, "ωB97M-V_dipole_D": 14.23, "ωB97M-V_SMD_solvation_energy_kJ_per_mol": -795.7, "B3LYP-D4_zero_point_energy_kJ_per_mol": 599.5, "symmetry_number": 4, "searched": {"relaxations by the learned potential": 220, "constitutions ranked by DFT": 19, "forms that DFT began to relax": 9}, "other_forms": [{"form": "[Mn(C₆H₅N₃)(H₂O)₆]²⁺", "spin": "sextet", "shape": "pentagonal bipyramidal", "donors": {"ring N (like atom 1) of C₆H₅N₃": 1, "H₂O": 6}, "the_ligands'_movable_protons_are_on": {"ring N (like atom 1)": 1}, "free_energy_above_it_with_no_outer_waters_kJ_per_mol": {"ωB97M-V": 24.7, "PBE0-D3(BJ)": 27.9, "r²SCAN-D4": 23.1, "LC-ωPBE-D3(BJ)": 30.9}}, {"form": "[Mn(C₆H₅N₃)(H₂O)₄]²⁺", "spin": "sextet", "shape": "trigonal bipyramidal", "donors": {"ring N (like atom 1) of C₆H₅N₃": 1, "H₂O": 4}, "the_ligands'_movable_protons_are_on": {"ring N (like atom 1)": 1}, "free_energy_above_it_with_no_outer_waters_kJ_per_mol": {"ωB97M-V": 18.5, "PBE0-D3(BJ)": 13.5, "r²SCAN-D4": 18.1, "LC-ωPBE-D3(BJ)": 13.0}}], "B3LYP-D4_harmonic_wavenumbers_cm⁻¹": "28i 27 37 46 58 62 70 72 90 100 105 110 111 112 118 166 201 222 229 239 260 283 289 293 304 322 329 334 338 393 435 451 472 485 490 514 541 550 582 640 647 708 775 796 800 888 915 992 1017 1033 1050 1135 1147 1174 1266 1302 1321 1348 1427 1433 1486 1542 1572 1573 1576 1577 1591 1645 1680 3194 3205 3222 3228 3575 3730 3752 3753 3754 3755 3817 3829 3830 3830 3831", "B3LYP-D4_atoms_Å": "Mn 0.000 0.000 0.000; C -2.712 -1.837 0.276; C -3.493 -1.050 1.144; C -4.744 -1.546 1.472; C -5.220 -2.785 0.960; C -4.463 -3.568 0.102; C -3.195 -3.062 -0.230; N -2.175 -3.506 -1.022; N -1.156 -2.658 -1.019; N -1.454 -1.653 -0.248; H -3.126 -0.099 1.530; H -5.390 -0.973 2.142; H -6.215 -3.126 1.254; H -4.824 -4.517 -0.295; O 0.665 -0.526 -2.067; O 1.480 1.656 0.047; O -1.500 1.468 -0.729; O 1.568 -1.347 0.837; O -0.565 0.530 2.074; H -2.120 -4.360 -1.578; H 1.605 -0.405 -2.280; H 0.458 -1.446 -2.305; H 2.420 1.413 0.006; H 1.369 2.374 -0.596; H -1.526 2.334 -0.291; H -1.509 1.658 -1.681; H 2.232 -1.679 0.211; H 2.071 -1.024 1.601; H -1.009 -0.148 2.609; H 0.145 0.881 2.636", "its_clusters_with_outer_waters": [{"hydrogen_bonds_given_to_the_outer_waters": 11, "hydrogen_bonds_taken_from_them": 5, "ωB97M-V_charge_on_them_e": 0.46, "B3LYP-D4_bonds_to_the_centre_Å": {"ring N (like atom 1) of C₆H₅N₃": [2.258], "H₂O": [2.163, 2.248, 2.253, 2.261, 2.262]}, "ωB97M-V_chemical_potential_less_that_with_no_outer_waters_kJ_per_mol": -14.4}], "the_first_cluster's_B3LYP-D4_atoms_Å": "Mn 0.000 0.000 0.000; C -2.767 -1.606 -0.832; C -3.446 -0.601 -1.547; C -4.616 -0.976 -2.187; C -5.113 -2.308 -2.127; C -4.460 -3.306 -1.420; C -3.273 -2.924 -0.771; N -2.369 -3.590 0.003; N -1.397 -2.776 0.382; N -1.605 -1.584 -0.100; H -3.068 0.419 -1.583; H -5.179 -0.231 -2.754; H -6.041 -2.546 -2.652; H -4.840 -4.326 -1.366; O -0.182 0.172 -2.234; O 1.789 1.365 0.092; O -1.417 1.602 0.323; O 1.518 -1.591 -0.524; O 0.202 -0.296 2.233; H -2.354 -4.586 0.343; H 0.584 0.671 -2.633; H -0.120 -0.748 -2.577; H 2.494 0.996 -0.491; H 1.604 2.262 -0.287; H -1.519 1.872 1.265; H -1.453 2.407 -0.247; H 1.127 -2.228 -1.159; H 1.946 -2.076 0.221; H 0.099 -1.236 2.515; H 1.125 -0.063 2.493; O 2.793 -2.400 1.737; H 2.984 -1.483 2.040; H 3.638 -2.873 1.742; O 3.454 -0.007 -1.626; H 2.882 -0.749 -1.315; H 4.367 -0.250 -1.412; O 0.245 -3.058 2.619; H 1.192 -2.995 2.363; H -0.252 -3.071 1.765; O -1.903 1.919 -3.539; H -1.403 1.186 -3.111; H -2.816 1.599 -3.604; O 2.848 0.308 2.412; H 3.315 0.838 3.075; H 2.664 0.902 1.650; O -1.518 1.721 3.048; H -0.888 0.971 2.945; H -1.019 2.409 3.514; O -0.632 -5.589 3.279; H -0.232 -4.700 3.108; H 0.121 -6.192 3.377; O -1.438 3.623 -1.494; H -1.702 3.098 -2.296; H -2.025 4.393 -1.456; O 1.266 3.618 -1.318; H 1.669 4.491 -1.200; H 0.289 3.764 -1.386; O 1.854 1.637 -3.222; H 1.733 2.421 -2.641; H 2.577 1.129 -2.799; O 0.097 -2.564 -2.702; H 0.530 -2.912 -3.497; H -0.734 -3.061 -2.630; O -2.198 -6.094 1.088; H -1.603 -5.968 1.872; H -1.746 -6.740 0.525"}, {"species": "[Mn(C₆H₄N₃)(H₂O)₅]⁺", "spin": "sextet", "spins_tried": ["sextet"], "ωB97M-V_⟨S²⟩": 8.752, "coordination_number": 6, "shape": "octahedral", "opposite_each_other": ["H₂O and H₂O", "H₂O and H₂O", "H₂O and ring N (like atom 2) of C₆H₄N₃"], "bonds_to_the_centre": [{"donor": "ring N (like atom 2) of C₆H₄N₃", "B3LYP-D4_lengths_Å": [2.191], "ωB97M-V_bond_orders": [0.2]}, {"donor": "H₂O", "B3LYP-D4_lengths_Å": [2.197, 2.231, 2.233, 2.256, 2.256], "ωB97M-V_bond_orders": [0.16, 0.14, 0.14, 0.14, 0.14]}], "ωB97M-V_charges_e": {"Mn": 1.46, "C₆H₄N₃": -0.74, "H₂O, on average": 0.06}, "ωB97M-V_spin_on_the_centre": 4.8, "most_positive_proton": {"on": "O", "ωB97M-V_charge_e": 0.436, "B3LYP-D4_bond_length_Å": 0.971}, "ωB97M-V_levels_eV": {"highest filled": -8.536, "lowest empty": 0.479}, "ωB97M-V_dipole_D": 15.06, "ωB97M-V_SMD_solvation_energy_kJ_per_mol": -318.0, "B3LYP-D4_zero_point_energy_kJ_per_mol": 567.6, "symmetry_number": 4, "searched": {"relaxations by the learned potential": 220, "constitutions ranked by DFT": 21, "forms that DFT began to relax": 9}, "other_forms": [{"form": "[Mn(C₆H₄N₃)(H₂O)₄]⁺", "spin": "sextet", "shape": "trigonal bipyramidal", "donors": {"ring N (like atom 1) of C₆H₄N₃": 1, "H₂O": 4}, "free_energy_above_it_with_no_outer_waters_kJ_per_mol": {"ωB97M-V": 12.3, "PBE0-D3(BJ)": 9.2, "r²SCAN-D4": 14.7, "LC-ωPBE-D3(BJ)": 6.4}}], "B3LYP-D4_harmonic_wavenumbers_cm⁻¹": "103i 21 31 44 51 74 78 81 97 100 103 111 122 156 169 193 222 245 262 269 273 286 290 321 326 336 343 345 449 451 475 477 488 494 497 565 590 641 715 774 796 802 818 827 882 921 983 1006 1020 1044 1130 1145 1238 1244 1278 1325 1347 1428 1476 1525 1570 1577 1578 1579 1581 1614 1669 3180 3189 3199 3203 3347 3356 3753 3754 3755 3804 3804 3829 3829 3831", "B3LYP-D4_atoms_Å": "Mn 0.000 0.000 0.000; C -0.915 3.961 1.318; C -0.877 5.119 2.127; C -1.693 6.174 1.755; C -2.537 6.103 0.607; C -2.586 4.975 -0.194; C -1.758 3.890 0.173; N -1.570 2.663 -0.386; N -0.676 2.050 0.376; N -0.254 2.775 1.402; H -0.231 5.175 3.006; H -1.696 7.090 2.351; H -3.161 6.966 0.361; H -3.232 4.921 -1.073; O 1.717 0.629 -1.282; O -1.577 -1.016 1.207; O 1.121 0.451 1.905; O -1.532 0.223 -1.641; O 0.734 -2.021 -0.451; H 1.751 1.577 -1.485; H 1.820 0.180 -2.137; H -2.491 -0.832 0.934; H -1.555 -0.840 2.162; H 2.090 0.442 1.860; H 0.862 1.398 2.040; H -1.783 1.174 -1.513; H -1.217 0.149 -2.555; H 1.688 -2.153 -0.574; H 0.441 -2.742 0.130", "its_clusters_with_outer_waters": [{"hydrogen_bonds_given_to_the_outer_waters": 8, "hydrogen_bonds_taken_from_them": 7, "ωB97M-V_charge_on_them_e": 0.2, "B3LYP-D4_bonds_to_the_centre_Å": {"ring N (like atom 2) of C₆H₄N₃": [2.237], "H₂O": [2.208, 2.211, 2.241, 2.272, 2.29]}, "ωB97M-V_chemical_potential_less_that_with_no_outer_waters_kJ_per_mol": -7.2}], "the_first_cluster's_B3LYP-D4_atoms_Å": "Mn 0.000 0.000 0.000; C -0.324 3.847 1.872; C -0.047 4.828 2.849; C -0.743 6.021 2.753; C -1.695 6.254 1.718; C -1.976 5.300 0.754; C -1.273 4.078 0.843; N -1.310 2.954 0.075; N -0.435 2.108 0.609; N 0.172 2.594 1.679; H 0.683 4.649 3.642; H -0.563 6.811 3.487; H -2.215 7.215 1.690; H -2.705 5.478 -0.039; O 1.683 0.613 -1.346; O -1.785 -0.824 1.005; O 1.321 0.174 1.863; O -1.372 0.113 -1.808; O 0.807 -2.042 -0.263; H 1.672 1.540 -1.722; H 1.828 0.021 -2.101; H -2.185 -1.604 0.546; H -1.780 -1.075 1.967; H 2.255 0.134 1.528; H 1.133 1.126 2.083; H -2.264 0.284 -1.429; H -1.194 0.933 -2.325; H 1.772 -2.138 -0.449; H 0.657 -2.638 0.522; O 0.603 -3.651 1.888; H 0.742 -3.028 2.640; H -0.321 -3.979 1.984; O -1.006 -2.636 -2.279; H -0.257 -2.597 -1.641; H -1.220 -1.686 -2.386; O -2.075 -4.212 2.087; H -2.482 -5.076 2.255; H -2.415 -3.908 1.211; O -3.509 1.031 -0.226; H -2.941 1.829 -0.175; H -3.086 0.420 0.413; O -1.872 -1.793 3.531; H -0.921 -1.768 3.781; H -2.014 -2.702 3.192; O -2.796 -3.022 -0.272; H -3.708 -2.972 -0.596; H -2.212 -2.989 -1.076; O 0.879 -1.676 3.775; H 1.109 -0.935 3.157; H 1.499 -1.626 4.517; O 1.562 3.097 -2.290; H 2.076 3.242 -3.098; H 0.615 3.089 -2.574; O 3.499 -2.575 -0.386; H 3.957 -2.823 -1.203; H 3.427 -3.405 0.155; O 3.037 -4.711 1.233; H 2.960 -5.568 0.788; H 2.115 -4.465 1.490; O -1.098 2.714 -2.656; H -1.336 2.897 -1.705; H -1.747 3.183 -3.201; O 3.690 0.041 0.538; H 3.765 -0.913 0.315; H 3.147 0.387 -0.202"}], "notes_on_the_results": {"doubts": ["[Mn(C₆H₄N₃)(H₂O)₅]⁺: It has an imaginary wavenumber of 103i cm⁻¹, which was counted as real, so it may not be a minimum."]}, "run_times": ["a search by a learned potential (OrbMol-v2, with a cheap continuum), with single points and forces by B3LYP-D4 in C-PCM water in PySCF, 2 runs (32 to 33 atoms): 912 to 949 s each on 16 vCPUs (AMD EPYC).", "relaxation of the likeliest forms by B3LYP-D4 in C-PCM water, in PySCF, 3 runs (29 to 33 atoms): 284 to 1,744 s each on 16 vCPUs (AMD EPYC, Intel Xeon).", "a search by a learned potential (OrbMol-v2, with a cheap continuum), with single points by B3LYP-D4 in C-PCM water in PySCF (3 atoms): 18 s on 8 vCPUs (AMD EPYC).", "relaxation of the likeliest forms by B3LYP-D4 in C-PCM water, in PySCF (3 atoms): 17 s on 4 vCPUs (AMD EPYC).", "vibrations by B3LYP-D4 in C-PCM water, in PySCF (3 atoms): 5 s on 4 vCPUs (AMD EPYC).", "def2-TZVPD single points in PySCF, in four functionals in SMD water, and in ωB97M-V also in C-PCM and a vacuum (3 atoms): 11 s on 4 vCPUs (AMD EPYC).", "def2-TZVPD single points in PySCF, in four functionals in SMD water, and in ωB97M-V also in C-PCM and a vacuum, 7 runs (26 to 33 atoms): 981 to 1,357 s each on 8 vCPUs (AMD EPYC, Intel Xeon).", "vibrations by B3LYP-D4 in C-PCM water, in PySCF, 3 runs (29 to 33 atoms): 821 to 1,220 s each on 32 vCPUs (AMD EPYC).", "vibrations by B3LYP-D4 in C-PCM water, in PySCF, 2 runs (26 to 27 atoms): 1,100 to 1,312 s each on 16 vCPUs (AMD EPYC, Intel Xeon).", "a search of outer waters by a learned potential (OrbMol-v2, with a cheap continuum), 2 runs (65 to 66 atoms): 1,280 to 2,188 s each on 32 vCPUs (AMD EPYC, Intel Xeon).", "relaxation with outer waters by B3LYP-D4 in C-PCM water, in PySCF, 2 runs (65 to 66 atoms): 1,141 to 2,580 s each on 32 vCPUs (AMD EPYC, Intel Xeon).", "vibrations with outer waters by B3LYP-D4 in C-PCM water, in PySCF, 12 runs (65 to 66 atoms): 2,343 to 7,256 s each on 32 vCPUs (AMD EPYC, Intel Xeon).", "def2-TZVPD single points in PySCF, in three functionals in SMD water, 2 runs (65 to 66 atoms): 1,768 to 2,087 s each on 32 vCPUs (AMD EPYC, Intel Xeon)."]}